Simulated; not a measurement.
{"formula": "Ca2Ge3O8", "space_group": "C2/m", "property": "point defect", "of": {"defect": "Li on Ca's site"}, "method": {"name": "HSE06 supercell at one k-point, with the atoms held where r²SCAN left them after a search in PBEsol, and corrected for its size", "program": "VASP 6.6.1, with our DFT code for the band gap and the permittivities, and pydefect 0.10.1 for the correction", "known_error": "Only two deep acceptors' levels were checked, which were 0.06 and 0.13 eV deeper than measured; it binds localised holes less deeply than our study in r²SCAN, by up to 2 eV in the widest gaps."}, "notes": ["Charges from +3 to −1 were calculated, in a supercell of 78 atoms whose images lie 9.8 Å apart. There, at one mean-value k-point, away from Γ, VASP relaxed 15 defect structures with PBEsol, and then, with r²SCAN, the best at each charge that the defect held. A relaxation stops, often at its first step in the second functional, once it is predicted to gain under 4 meV more in the first or 8 meV in the second, and that gain is counted. One that runs out of steps may have up to 50 meV left. The size correction (after Kumagai and Oba) uses a static permittivity of 8.2 to 12.4 by axis.", "This Li has no valence electron left to give once the defect's charge is −1, so at +1 the further holes are on the host's atoms. Only the nearest neighbours are listed, so longer bonds may be left out.", "The remaining notes are on the crystal's structure and ground state.", "The gap in r²SCAN is typically 20 to 30% too narrow, by our tests."], "caution": "Some of these results are doubtful; see the notes after them.", "values": {"host_band_gap_eV": 5.06, "stable_charges": [1, 0, -1], "transition_levels": [{"charges": "+1/0", "above_valence_band_eV": 0.74, "below_conduction_band_eV": 4.32}, {"charges": "0/-1", "above_valence_band_eV": 1.04, "below_conduction_band_eV": 4.02}]}, "structure": {"cell": {"a": 11.143, "b": 5.88, "c": 4.92, "beta": 110.17}, "sites": [["Ca", "4i", 0.2771, 0, 0.8354], ["Ge", "2a", 0, 0, 0], ["Ge", "4h", 0, 0.2642, 0.5], ["O", "4i", 0.0972, 0, 0.4031], ["O", "4i", 0.3948, 0, 0.5387], ["O", "8j", 0.0983, 0.2205, 0.8899]], "relaxed_in": "r²SCAN", "starting_structure": "a calculated one from the Open Quantum Materials Database"}, "ground_state": {"method": "r²SCAN", "program": "our DFT code", "energy_above_hull_meV_per_atom": 18, "magnetic_order": "none"}, "notes_on_the_results": {"notes": ["VASP then ran HSE06 on four of the defect's structures and on the perfect cell, with the atoms held. Those are the states that were stable in r²SCAN or might become so, and the hybrid hasn't tested any other charge. The valence-band top is the perfect cell's highest level, moved by r²SCAN's step from its k-point to the true top, and the gap of 5.1 eV is HSE06's by our DFT code.", "As the Fermi level rises through the gap, the defect's charge goes from +1 to 0, then −1. (+1/0) lies 0.74 eV above the valence-band top and 4.32 eV below the conduction-band bottom. (0/−1) lies 1.04 eV above the valence-band top and 4.02 eV below the conduction-band bottom.", "Counting from the valence-band top, the study from r²SCAN's energies, in the same gap, has (+1/0) unsettled at 0.06 eV; (0/−1) at 1.58 eV. That study's energy at a charge of 0 isn't plain r²SCAN's, whose self-interaction tends to spread a carrier. The trapped hole's energy is taken from its orbital, as calculated in the same structure without that carrier.", "At a charge of −1, it has 3 O at 1.97 to 2.00 Å, where Ca had 6 O at 2.27 to 2.47 Å (of which 3 O are now 2.77 to 2.97 Å away), and lies 0.5 Å off the site. At a charge of 0, with one unpaired electron and 87% of the atoms' spin on two O, it has 3 O at 1.92 to 1.95 Å, where Ca had 6 O at 2.27 to 2.47 Å (of which 3 O are now 2.94 to 2.98 Å away), and lies 0.7 Å off the site. At a charge of +1, it has 5 O at 2.02 to 2.47 Å, where Ca had 6 O at 2.27 to 2.47 Å (of which 1 O is now 2.87 Å away), and lies 0.3 Å off the site, and one O atom has moved 1.2 Å off its site, and two O have formed a bond of 1.53 Å.", "At a charge of +1, HSE06 leaves a force of 0.8 eV/Å, net of any in the perfect cell, on an atom, so that state might gain up to some tenths of an eV by relaxing. With self-interaction taken out, the study in r²SCAN traps a hole 1.58 eV from the valence-band top, at a charge of 0. Methods can differ by half an eV or more on such a carrier, even on one structure.", "In the study in r²SCAN, the last hole at a charge of +1 is bound hardly more deeply, if at all, than one that traps itself in the perfect crystal, which gains 0.81 eV with its self-interaction avoided. So it may belong or pass to the host, and that charge may not be stable. HSE06 often makes so wide a gap too narrow, by a few tenths of an eV or, in the widest, by over 2 eV, so levels may lie further from one edge or both than is given, and one just inside the true gap may be missed."]}, "run_times": {"this_property": ["Our DFT code, r²SCAN single point (13 atoms, 60 k-points): 5 s on 4 vCPUs (Intel Xeon).", "Our DFT code, HSE06 single point with band energies (13 atoms, 32 k-points, bands at 4 k-points): 42 s on 16 vCPUs (AMD EPYC).", "Our DFT code, r²SCAN single point with band energies (13 atoms, 135 k-points, bands at 4 k-points): 11 s on 4 vCPUs (AMD EPYC).", "Our DFT code, r²SCAN DFPT Γ-point phonons, permittivity and Born charges with their ground state (13 atoms, 60 k-points, further k-points of its own for the field's response): 46 s on 4 vCPUs (Intel Xeon 6975P-C).", "pydefect, finite-size charge corrections, 23 runs: 2 to 3 s each on 4 vCPUs, summing to 60 s.", "Its runs, timed or not, include those on the perfect crystal, and the semilocal search for the defect's structures."]}}